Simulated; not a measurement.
{"formula": "Y2Pt2Al", "space_group": "Immm", "property": "orbital make-up of the electronic states", "method": {"name": "r²SCAN, with Löwdin's projections of the states", "program": "our DFT code", "known_error": "In our tests on 61 crystals, our DFT code and VASP agreed within 0.05 eV on a centre and 1 point on a share nine times in ten, but another choice of orbitals often changes a share by 10 to 60% of itself, and typically moves a centre by 0.1 eV, or by 0.3 for an early metal's d and 0.7 for a metal's p."}, "notes": ["Our DFT code projects the states on free atoms' orbitals, made orthogonal by Löwdin's method, and our own script averages over energy, so counts and shares are approximate.", "A shell's centre is the mean energy of the middle 80% of its filled states, over all its element's atoms, and its marks are the means around their 10% and 90% points. Its count includes its share of the bonds, so a formally empty shell has one too.", "Energies are from the Fermi level, and states are counted down to −12 eV, or −17 for Y 4d and Al 3p. A shell may have gaps between its marks, so its centre is a mean and needn't be a level. Weight in a distant band can pull a mark far out, and the centre too.", "Densities of states are of both spins, and are converged to about 5%, except beside narrow peaks and in dips. Those at the Fermi level are averaged over about 0.1 eV, so beside a steep edge they take in its tail.", "The rest of the states lies in shells that aren't named, such as most elements' outer s, or in no orbital, as between the atoms. Most metals' empty p shells aren't projected on, so their neighbours' counts and shares take in part of that weight.", "The d shell of Y is wide enough to take in part of the neighbours' states, so its weight in the filled states and at the Fermi level can be too high.", "These states are calculated without spin–orbit coupling, which would split Pt 5d."], "values": {"filled_shells": {"Y 4d": {"electrons_per_atom": 2.0, "centre_eV": -2.72, "lower_mark_eV": -5.6, "upper_mark_eV": -0.3}, "Pt 5d": {"electrons_per_atom": 9.0, "centre_eV": -3.93, "lower_mark_eV": -5.2, "upper_mark_eV": -2.4}, "Al 3p": {"electrons_per_atom": 2.4, "centre_eV": -2.94, "lower_mark_eV": -5.9, "upper_mark_eV": -0.3}}, "states_at_the_fermi_level_per_eV_per_atom": 0.59, "mean_states_per_eV_per_atom_in_ranges_from_the_fermi_level": {"−1.5 to 0 eV": 0.49, "−0.3 to 0 eV": 0.62, "0 to 0.3 eV": 0.83, "0 to 1.5 eV": 0.75}, "shares_at_the_fermi_level_percent": {"Y 4d": 53, "Al 3p": 21, "Pt 5d": 12, "the rest": 14}, "states_at_the_fermi_level_per_eV_per_atom_of_its_element": {"Y 4d": 0.78, "Pt 5d": 0.18, "Al 3p": 0.61}}, "structure": {"cell": {"a": 4.257, "b": 5.65, "c": 8.638}, "sites": [["Y", "4i", 0, 0, 0.3014], ["Pt", "4g", 0, 0.2582, 0], ["Al", "2b", 0, 0.5, 0.5]], "relaxed_in": "r²SCAN", "starting_structure": "a calculated one from the Alexandria database"}, "ground_state": {"method": "r²SCAN", "program": "our DFT code", "energy_above_hull_meV_per_atom": 62, "magnetic_order": "none"}, "notes_on_the_results": {"notes": ["Within 1.5 eV of the Fermi level the density of states, per eV and atom and averaged over about 0.1 eV, is highest (0.96) at +1.15 eV. Within 1.5 eV of the Fermi level it is lowest (0.37) at −0.90 eV."]}, "run_times": {"this_property": ["Our DFT code, r²SCAN single point with density of states (5 atoms, 11×11×11 k-mesh, 19×19×19 k-mesh for the density of states): 31 s on 16 vCPUs (Intel Xeon)."]}}